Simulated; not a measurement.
{"formula": "CoPt6Al", "space_group": "P4/mmm", "property": "magnetic ground state among collinear orders", "method": {"name": "r²SCAN", "program": "dft", "known_error": "On metals of V to Ni other than oxides and halides in our tests, it told rightly whether a magnet has a net moment or is an antiferromagnet in 82 of 96, made strong magnets' net moments 14% too large on average, and gave moments to 13 of 22 that have no magnetic order. Its competing phases and elements may have used any of our builds. Put on one zero, their energies agreed within 0.13 meV per atom in nine of ten, but about one magnetic run in fifty ended in another state."}, "notes": ["The moments are spins alone, and a site's is that within a sphere whose radius is about 0.4 of its atom's shortest bond.", "A label such as Pt1 counts that element's sites, in the structure's order.", "The values with spin–orbit coupling rest on a further run, with no atom moved and the spins started along c. All the others leave it out.", "The polarisation is averaged over about 0.1 eV.", "Moments that are too large can reverse the polarisation's sign, as they do in iron.", "r²SCAN puts the magnetic metals Cr, Fe and Co too low in energy beside many of their compounds, so one that has been made can seem unstable, most of all where that element is among its competing phases.", "In our tests r²SCAN made most magnetic metals' net moments too large, a few by over half. A weak moment can be several times too large, and even a large one may not be real."], "caution": "Some of these results are doubtful; see the notes after them.", "structure": {"cell": {"a": 3.878, "c": 7.78}, "sites": [["Co", "1a", 0, 0, 0], ["Pt", "1c", 0.5, 0.5, 0], ["Pt", "1d", 0.5, 0.5, 0.5], ["Pt", "4i", 0, 0.5, 0.2494], ["Al", "1b", 0, 0, 0.5]], "relaxed_in": "r²SCAN", "starting_structure": "a calculated one from the Alexandria database"}, "values": {"magnetic_order": "ferromagnetic", "kind_of_order_is_decided_in_this_method": true, "net_moment_μB_per_formula_unit": 3.52, "magnetisation_T": 0.35, "site_moments_μB": {"Co": 2.41, "Pt1": 0.26, "Pt2": 0.16, "Pt3": 0.2}, "spin_polarisation_at_fermi_level_percent": 3, "with_spin_orbit": {"sizes_of_spin_moments_μB": {"Co": 2.41, "Pt": {"from": 0.17, "to": 0.3}}, "net_spin_moment_μB_per_formula_unit": 3.72}, "without_it_on_the_same_k_points": {"sizes_of_spin_moments_μB": {"Co": 2.44, "Pt": {"from": 0.2, "to": 0.32}}, "net_spin_moment_μB_per_formula_unit": 3.92}, "list_of_orders": [{"order": "parallel spins", "energy_meV_per_magnetic_atom": 0}, {"order": "spins opposed in all of the Co–Co pairs at 3.88 Å and none at 7.78 Å", "energy_meV_per_magnetic_atom": 4.1}, {"order": "spins opposed in all of the Co–Co pairs at 3.88 Å and half at 7.78 Å", "energy_meV_per_magnetic_atom": 6.7}, {"order": "spins opposed in none of the Co–Co pairs at 3.88 Å and all at 7.78 Å", "energy_meV_per_magnetic_atom": 8.0}]}, "ground_state": {"method": "r²SCAN", "program": "dft", "energy_above_hull_meV_per_atom": 20}, "notes_on_the_results": {"notes": ["By their coarse meshes of k-points, the list's energies can be several meV off.", "This is the lowest state found from eight collinear starts. The list's distances and energies, per Co, are from rougher runs with fewer k-points, on the structure relaxed from parallel spins. With the full k-points, and relaxed only where that promised a gain, the best other state of short period lies 14.8 meV per Co higher. An order that turns over less often, as with two layers up and two down, or unevenly, as with one spin in four, lies closer to parallel spins, at +9.5 meV per Co with the full k-points, but isn't counted as the best other state. The list leaves out further states, from +29 up."]}}